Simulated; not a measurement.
{"formula": "Cs3Sb2Cl9", "space_group": "P-3m1", "property": "electric field gradients and quadrupole couplings", "method": {"name": "r²SCAN+rVV10", "program": "dft", "known_error": "In our tests on 74 crystals, 83 quadrupole couplings of various elements lay typically 10% from the measured ones, and within 25% four times in five, though small ones can be far off."}, "notes": ["The gradients are for atoms at rest. Vzz is the tensor's principal value of largest size. A coupling is the size of eQVzz/h, for the isotope's tabulated quadrupole moment Q (Stone, IAEA, INDC(NDS)-0833, 2021). A site's number counts its element's sites in the structure's order.", "Spin–orbit coupling is left out, which can move the gradients at and beside Sb. In our tests it moved some heavy elements' by next to nothing, and Bi's in Bi₂Se₃ by over half.", "The remaining notes are on the crystal's structure and ground state.", "The gap of a halide in r²SCAN+rVV10 is typically 25 to 35% too narrow, by our tests.", "With spin–orbit coupling a gap in r²SCAN+rVV10 is usually too narrow, so it needn't be nearer the real one than the gap without."], "values": {"sites": {"Cs1": {"Vzz_1e21_V_per_m2": 0.5, "asymmetry": 0.0, "isotope": "133Cs", "quadrupole_coupling_size_MHz": 0.042, "highest_NQR_line_MHz": 0.009}, "Cs2": {"Vzz_1e21_V_per_m2": -0.142, "asymmetry": 0.0, "isotope": "133Cs", "quadrupole_coupling_size_MHz": 0.012, "highest_NQR_line_MHz": 0.003}, "Sb": {"Vzz_1e21_V_per_m2": -5.43, "asymmetry": 0.0, "isotope": "121Sb", "quadrupole_coupling_size_MHz": 71.2, "highest_NQR_line_MHz": 21.4}, "Cl1": {"Vzz_1e21_V_per_m2": 11.1, "asymmetry": 0.04, "Vzz_axis": "towards a neighbouring Sb", "isotope": "35Cl", "quadrupole_coupling_size_MHz": 22.0, "highest_NQR_line_MHz": 11.0}, "Cl2": {"Vzz_1e21_V_per_m2": 13.3, "asymmetry": 0.01, "Vzz_axis": "towards a neighbouring Sb", "isotope": "35Cl", "quadrupole_coupling_size_MHz": 26.2, "highest_NQR_line_MHz": 13.1}}}, "structure": {"cell": {"a": 7.497, "c": 9.232}, "sites": [["Cs", "1a", 0, 0, 0], ["Cs", "2d", "1/3", "2/3", 0.3311], ["Sb", "2d", "1/3", "2/3", 0.8094], ["Cl", "3e", 0.5, 0, 0], ["Cl", "6i", 0.1714, 0.8286, 0.6611]], "relaxed_in": "r²SCAN+rVV10", "starting_structure": "a measured one from the Crystallography Open Database"}, "ground_state": {"method": "r²SCAN+rVV10", "program": "dft", "energy_above_hull_meV_per_atom": 0, "magnetic_order": "none"}, "notes_on_the_results": {"notes": ["By Löwdin's projections, Cl1's p orbital along the axis of Vzz holds 1.68 electrons, and the two across it 1.89 each on average; Cl2's p orbital along the axis of Vzz holds 1.63 electrons, and the two across it 1.88 each on average. These counts move charge from anions to cations, so they compare only between sites with like neighbours, and to about 0.03 electron. In our tests such counts followed large changes of a gradient, but not always those of about 10%.", "The remaining notes are on the crystal's structure and ground state.", "The crystal's relaxation began in space group P321 with 14 atoms in the primitive cell, and ended within 0.03 Å of the higher symmetry of space group P-3m1."]}, "run_times": {"this_property": ["r²SCAN+rVV10 single point with electric field gradients (14 atoms, 100 k-points): 27 s on 4 vCPUs (AMD EPYC).", "r²SCAN+rVV10 single point (14 atoms, 100 k-points): 30 s on 4 vCPUs (AMD EPYC).", "Together these used 3.8 vCPU-minutes."]}}